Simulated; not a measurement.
{"formula": "GdAg2", "space_group": "I4/mmm", "property": "relaxed structure and ground state", "method": {"name": "r²SCAN0", "program": "dft", "in_general": "The crystal is relaxed with density functional theory in a plane-wave PAW code, using r²SCAN0, a hybrid of r²SCAN with a quarter of exact exchange, with spin. DFT starts from a learned potential's guess (PET-MAD or PET-OMat) where that lies near the starting structure, and from the starting structure too where the guess goes far. A few collinear magnetic orders are tried wherever a moment survives, and the relaxation keeps the starting symmetry unless such an order lowers it. All this is at 0 K, for perfectly ordered crystals, without zero-point energy, spin–orbit coupling, a Hubbard U or long-range dispersion forces. Here r²SCAN relaxes each crystal first and searches its magnetic orders. r²SCAN0 then relaxes it again on a coarser k-mesh, and its energy is corrected to the usual mesh by the change that r²SCAN shows between the two. In HSE06, where we tested it, that leaves an error of about 2 meV per atom in an insulator, and up to 20 in a metal. Where both functionals give a crystal no moments and a gap of over 0.15 eV, and r²SCAN shows that the coarser mesh displaces its structure, that is corrected in the same way."}, "notes": ["r²SCAN0 began from r²SCAN's result, and ran on a coarser k-mesh. Its energy is corrected to the usual mesh by the change that r²SCAN shows between the two, which in a metal leaves it uncertain by 5 to 20 meV per atom."], "structure": {"cell": {"a": 3.763, "c": 9.283}, "sites": [["Gd", "2a", 0, 0, 0], ["Ag", "4e", 0, 0, 0.3273]], "relaxed_in": "r²SCAN0", "starting_structure": "a measured one from the Crystallography Open Database", "before_relaxation": {"space_group": "I4/mmm", "cell": {"a": 3.743, "c": 9.352}, "sites": [["Gd", "2a", 0, 0, 0], ["Ag", "4e", 0, 0, 0.327]]}}, "values": {"volume_Å3_per_atom": 21.91, "density_g_per_cm3": 9.42, "formation_energy_eV_per_atom": -0.236, "band_gap_eV": 0.0, "magnetic_order": "antiferromagnetic", "net_spin_moment_μB_per_formula_unit": 0.0, "largest_atomic_spin_moment_μB": 7.18}, "measured": ["Measured at an unlisted temperature: a = 3.743 Å and c = 9.352 Å (Gignoux et al., Journal of Magnetism and Magnetic Materials, 1991; COD 1509804). The relaxed volume is 0.3% larger. In the measured cell, the relaxed fractional coordinates put every atom within 0.01 Å of its measured place."], "notes_on_the_results": {"notes": ["Relaxed GdAg₂: space group I4/mmm, 3 atoms in the primitive cell, 21.91 Å³ per atom, 9.42 g/cm³", "Neighbours: Gd has 10 Ag (2 at 3.04 and 8 at 3.11 Å) and 4 Gd at 3.76 Å. Ag has 5 Ag (4 at 3.02 and 1 at 3.21 Å) and 5 Gd (1 at 3.04 and 4 at 3.11 Å).", "Formation energy: −0.236 eV per atom, from hcp Gd (space group P6_3/mmc, antiferromagnetic in the lowest state that our search found in r²SCAN0, unlike the real metal) and fcc Ag (space group Fm-3m).", "Magnetism: antiferromagnetic, with no net moment. Spins are opposed in all of the Gd–Gd pairs at 3.76 Å and in none at 5.32 Å. The spins form alternating (110) layers, 2.7 Å apart. The moments within atomic spheres, whose radii are about 0.4 of each atom's shortest bond and so grow with it, are Gd ±7.18 μB. r²SCAN searched the magnetic orders from four collinear starts, and its best with opposed spins was then relaxed in r²SCAN0, as were parallel spins. In r²SCAN0 it lies 35 meV per Gd below them, give or take 60 on these k-meshes, which is too little to rank them. In r²SCAN itself, the best order with opposed spins lies 14.4 meV per Gd below parallel spins.", "r²SCAN had relaxed the crystal to 21.76 Å³ per atom.", "Band gap (r²SCAN0): none, so it is a metal."]}, "run_times": {"this_calculation": ["r²SCAN single point, 10 runs (spin-polarised): from 4 s (3 atoms, 147 k-points) to 53 s (6 atoms, 672 k-points) on 4 vCPUs (AMD EPYC), summing to 2.3 min.", "r²SCAN single point (6 atoms, 1,944 k-points, spin-polarised): 9 s on 16 vCPUs (AMD EPYC).", "r²SCAN relaxation (3 atoms, 576 k-points, spin-polarised, 5 steps): 7 s on 4 vCPUs (AMD EPYC).", "r²SCAN relaxation, 2 runs (spin-polarised, 4 steps): 16 s (6 atoms, 1,944 k-points) and 20 s (3 atoms, 3,888 k-points) on 16 vCPUs.", "r²SCAN0 single point, 4 runs (spin-polarised): from 1.8 min (6 atoms, 90 k-points) to 2.4 h (3 atoms, 512 k-points) on 16 vCPUs, summing to 4.9 h.", "PBEsol+U single point, 4 runs (spin-polarised): from 3 s (6 atoms, 3×3×3 k-mesh) to 4 s (3 atoms, 32 k-points) on 4 vCPUs (AMD EPYC), summing to 14 s.", "PBEsol+U search for the lowest filling of the orbitals, 2 runs (spin-polarised, light settings): 1 s (3 atoms, 32 k-points) and 4 s (6 atoms, 3×3×3 k-mesh) on 4 vCPUs (AMD EPYC).", "r²SCAN0 relaxation, 2 runs (spin-polarised, 4 steps): 4.2 min (6 atoms, 90 k-points) and 4.9 h (3 atoms, 512 k-points) on 16 vCPUs (AMD EPYC).", "Together these used 159 vCPU-hours."]}}